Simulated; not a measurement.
{"title": "Dissociative adsorption, on bare GaAs(110): TiCl₄ dissociates at its bond to Cl", "sort": "dissociative adsorption", "process": "Steps of this sort occur in chemical vapour and atomic layer deposition. These molecules and this surface are one of many combinations that were calculated for comparison, and need not be a working process.", "equation": "TiCl₄ → TiCl₃* + Cl*", "notation": "A star marks what is bound to the surface.", "surface": "bare GaAs(110)", "molecules": ["TiCl₄, titanium tetrachloride"], "series": [{"series": "on several surfaces: TiCl₄ dissociates at its bond to Cl", "what_changes": "the surface", "here": "bare GaAs(110)"}, {"series": "on bare GaAs(110): MCl₄ dissociates at its bond to Cl", "what_changes": "the central atom M", "here": "Ti"}, {"series": "on bare GaAs(110): TiL₄ dissociates at its bond to L", "what_changes": "the ligand L", "here": "Cl"}], "method": {"slab": "The slab was cut from the bulk crystal, with 5 atomic layers and a bare, relaxed back. The lowest 2 are held. The cell has r²SCAN+rVV10's own lattice constants. For this record DFT relaxed all but the 24 held atoms of the slab's 60 (Ga₃₀As₃₀), in a periodic cell of 11.98 by 11.30 Å at 90° (1.35 nm²) that is 27.5 Å high.", "dft": "Plane-wave PAW DFT in our DFT code, with a cutoff of 510 eV (around which the plane waves fade out), a 2×2 mesh of k-points shifted from Γ by 0.5 and 0.5 of a step, Gaussian smearing of 0.01 eV and a dipole correction. Each gas is one molecule in a box, at the same cutoff. Structures were converged on r²SCAN+rVV10's own forces, to 0.03 eV/Å unless a doubt says otherwise, by our optimiser, in which a learned potential only chooses the next point. Each energy is then a single point with a search for lower electronic states, magnetic ones included. The values in HSE06-D3(BJ), rev-vdW-DF2 and RPBE are such single points on r²SCAN+rVV10's structures, and not those methods' own minima or saddles. RPBE has no dispersion term, so can put a state that dispersion binds, as it does a large adsorbed molecule, far too high.", "search": "Paths were searched with the potential PET-MAD (PET-MAD-S 1.6, learned from r²SCAN without spin), with D3(BJ) added. From 4 choices of reacting atoms it relaxed 195 poses with the bonds half made, tried to climb from 7 of them to saddles, and drove the bonds from 20 other starts, and found 17 paths, repeats included. The choices were of these sorts: with the molecule's Ti brought to an As atom bonded to three Ga, and its Cl to a Ga atom bonded to three As, across the bond between those; with the molecule's Ti brought to an As atom bonded to four Ga, and its Cl to a Ga atom bonded to three As, across the bond between those. A second learned potential made 123 further searches for saddles and relaxed 200 poses of the adsorbed gas. The path that is given began as the second potential's proposal. 6 of the lowest paths were then tried in DFT. The record gives one that runs downhill from the gas if there is one, and otherwise the lowest, preferring those without side reactions. Each saddle has a negative curvature in DFT, and was followed down on both sides. A lower path, or another reaction altogether, may exist. Any barrier between the gas and the path's start wasn't searched for in DFT.", "zero_point_terms": "They are harmonic, from the vibrations of 11 atoms at and around the reacting bonds, with all the others held. Each is for r²SCAN+rVV10's own states, and needn't suit a method whose value is between others.", "warnings": "The optimiser's points go through the program's interface for dynamics, which can warn of a trajectory's energy whenever the search jumps to an unrelated structure. A real change of electronic state at a given structure shows against its single point, and is then listed as a doubt."}, "known_errors": ["This sort of step missed our check against measurements. Against 2 measured activation energies of water's and methanol's sticking on Si(001), with zero-point terms added, r²SCAN+rVV10 was off by 0.45 eV on average (123% of their mean size), and too low in each. On the same structures the error was 0.27 eV (74%) in HSE06-D3(BJ), 0.33 eV (92%) in rev-vdW-DF2, 0.15 eV (40%) in RPBE. An apparent activation energy of sticking is only a rough measure of the saddle's energy from the gas. No precursor was checked.", "In 97 random steps of this kind, searched with one potential, a second search with twice the tries found a path more than 0.1 eV lower, or one with no barrier, in 16, where barriers averaged 0.9 eV. Three slower ones hadn't ended, and neither search can find a mechanism that wasn't among its routes.", "On our structures, mostly of non-metals, VASP's single points repeated 133 of r²SCAN+rVV10's barriers to 0.008 eV on average (1% of their mean size), and 159 reaction energies to 0.012 eV (1%). A finer k-mesh moved such values by under 0.01 eV on average (under 1%), and by 0.17 eV at most.", "Energies are electronic ones, extrapolated to no smearing, with no zero-point, thermal or entropy terms and no spin–orbit coupling. They hold for this slab and coverage, and the slab's size wasn't varied for this case."], "reacting_bonds": {"site_and_mechanism": "with the molecule's Ti brought to an As atom bonded to three Ga, and its Cl to a Ga atom bonded to three As, across the bond between those", "bonds_to_form": ["Ti61–As60", "Cl63–Ga50"], "bonds_to_break": ["Ti61–Cl63"], "bonds_free_to_break_or_stay": ["As60–Ga50"]}, "outcome": "One saddle was found on the path.", "values": [{"quantity": "barrier", "definition": "The energy of the saddle less that of the path's start.", "eV": {"r²SCAN+rVV10": 0.18, "HSE06-D3(BJ)": 0.13, "rev-vdW-DF2": 0.2, "RPBE": 0.07}, "agreement": "The slab's 3 methods with dispersion span 0.07 eV, or 39% of r²SCAN+rVV10's value.", "zero_point_term_to_add_eV": {"r²SCAN+rVV10": 0.0}}, {"quantity": "saddle's energy from the gas", "definition": "The energy of the saddle less that of the reactants apart. It's negative where the saddle lies below the gas's level.", "eV": {"r²SCAN+rVV10": -0.76, "HSE06-D3(BJ)": -1.12, "rev-vdW-DF2": -0.53, "RPBE": 0.49}, "agreement": "The slab's 3 methods with dispersion agree on the sign, and span 0.59 eV, or 78% of r²SCAN+rVV10's value. RPBE, without dispersion, has the opposite sign to r²SCAN+rVV10.", "zero_point_term_to_add_eV": {"r²SCAN+rVV10": 0.01}}, {"quantity": "reverse barrier", "definition": "The energy of the saddle less that of the path's end.", "eV": {"r²SCAN+rVV10": 0.29, "HSE06-D3(BJ)": 0.3, "rev-vdW-DF2": 0.28, "RPBE": 0.14}, "agreement": "The slab's 3 methods with dispersion span 0.02 eV, or 7% of r²SCAN+rVV10's value.", "zero_point_term_to_add_eV": {"r²SCAN+rVV10": 0.0}}, {"quantity": "largest rise", "definition": "Each method's own largest rise from one state to a later one, between the reactants and the products, among the states that it calculated. In r²SCAN+rVV10 it's from the path's start to the saddle.", "eV": {"r²SCAN+rVV10": 0.18, "HSE06-D3(BJ)": 0.13, "rev-vdW-DF2": 0.2, "RPBE": 0.49}, "agreement": "The slab's 3 methods with dispersion span 0.07 eV, or 39% of r²SCAN+rVV10's value.", "zero_point_term_to_add_eV": {"r²SCAN+rVV10": 0.0}}, {"quantity": "adsorption energy", "definition": "The energy of the path's start less that of the reactants apart. It's negative where the gas binds, before it reacts. Only places near the reacting sites were searched.", "eV": {"r²SCAN+rVV10": -0.94, "HSE06-D3(BJ)": -1.25, "rev-vdW-DF2": -0.73, "RPBE": 0.43}, "agreement": "The slab's 3 methods with dispersion agree on the sign, and span 0.52 eV, or 55% of r²SCAN+rVV10's value. RPBE, without dispersion, has the opposite sign to r²SCAN+rVV10.", "zero_point_term_to_add_eV": {"r²SCAN+rVV10": 0.01}}, {"quantity": "reaction energy", "definition": "The energy of the path's end less that of the reactants apart. It's negative where the step releases energy. The product is the minimum in which this path ends, and may not be the lowest.", "eV": {"r²SCAN+rVV10": -1.05, "HSE06-D3(BJ)": -1.42, "rev-vdW-DF2": -0.81, "RPBE": 0.36}, "agreement": "The slab's 3 methods with dispersion agree on the sign, and span 0.61 eV, or 58% of r²SCAN+rVV10's value. RPBE, without dispersion, has the opposite sign to r²SCAN+rVV10.", "zero_point_term_to_add_eV": {"r²SCAN+rVV10": 0.01}}], "rate_constants": {"about": "log₁₀ of rates in s⁻¹ over one saddle at one site, by harmonic transition-state theory. Each takes its method's energies, and r²SCAN+rVV10's quantum vibrations of the atoms that the zero-point terms cover, with those under 50 cm⁻¹ raised to that. The spread is that of the methods with dispersion. It isn't the whole error, since tunnelling, other paths, anharmonic motion and the other atoms' entropy are left out. None is given where a barrier is too low for the theory, or from a molecule that the method binds by under 3kT. They haven't been checked against measurements, and aren't rates of growth or etching.", "tables": [{"of": "From the path's start over the saddle. The molecule can desorb instead, so this doesn't rank gases by how readily they react.", "rates": [{"celsius": 100, "log10_per_second": {"r²SCAN+rVV10": 10.4, "HSE06-D3(BJ)": 11.0, "rev-vdW-DF2": 10.0, "RPBE": null}, "spread_in_decades": 1.0}, {"celsius": 200, "log10_per_second": {"r²SCAN+rVV10": 10.9, "HSE06-D3(BJ)": 11.4, "rev-vdW-DF2": 10.6, "RPBE": null}, "spread_in_decades": 0.8}, {"celsius": 300, "log10_per_second": {"r²SCAN+rVV10": 11.2, "HSE06-D3(BJ)": 11.6, "rev-vdW-DF2": 11.0, "RPBE": null}, "spread_in_decades": 0.6}, {"celsius": 400, "log10_per_second": {"r²SCAN+rVV10": 11.4, "HSE06-D3(BJ)": 11.8, "rev-vdW-DF2": 11.3, "RPBE": null}, "spread_in_decades": 0.5}]}, {"of": "Backwards from the path's end over the saddle.", "rates": [{"celsius": 100, "log10_per_second": {"r²SCAN+rVV10": 8.2, "HSE06-D3(BJ)": 8.1, "rev-vdW-DF2": 8.4, "RPBE": 10.3}, "spread_in_decades": 0.3}, {"celsius": 200, "log10_per_second": {"r²SCAN+rVV10": 9.1, "HSE06-D3(BJ)": 9.0, "rev-vdW-DF2": 9.2, "RPBE": 10.7}, "spread_in_decades": 0.2}, {"celsius": 300, "log10_per_second": {"r²SCAN+rVV10": 9.6, "HSE06-D3(BJ)": 9.5, "rev-vdW-DF2": 9.7, "RPBE": 10.9}, "spread_in_decades": 0.2}, {"celsius": 400, "log10_per_second": {"r²SCAN+rVV10": 10.0, "HSE06-D3(BJ)": 9.9, "rev-vdW-DF2": 10.1, "RPBE": 11.1}, "spread_in_decades": 0.2}]}]}, "notes": ["A separate search over sites and conformers found no product of this equation alone that lies more than 0.05 eV below this path's."], "states": {"about": "All of these are r²SCAN+rVV10's, unless a key names another method. An atom's number is its place in the cell, and a bonded neighbour is any atom within about 1.3 times the sum of the covalent radii, which at a saddle can be a mere contact. Energies count from the surface before the step, with any arriving gas far away. An imaginary wavenumber is from DFT's curvature along a direction that the optimiser's model gave, so its size is a lower limit. A slab's gap and edges are those of the whole thin slab at its k-points, surface states and underside included, so they aren't the material's own. Those points omit Γ, so they can overstate even the slab's gap, and serve only to compare states. Where a molecule has no bound empty level, its LUMO is a state of its box. The dipole is the whole cell's, and is positive where its positive end is on top.", "in_order": [{"state": "the surface before the step", "is": "a minimum", "lengths_Å": {"As60–Ga50": 2.42}, "bonded_neighbours_Å": {"Ga50": "As44 2.41, As60 2.42, As56 2.42", "As60": "Ga50 2.42, Ga54 2.42, Ga37 2.47"}, "bader_charges_e": {"Ga50": 0.68, "As60": -0.63}, "gap_eV": {"r²SCAN+rVV10": 1.69, "HSE06-D3(BJ)": 2.03}, "band_edges_from_the_vacuum_eV": {"r²SCAN+rVV10": {"highest_filled": -5.54, "lowest_empty": -3.85}, "HSE06-D3(BJ)": {"highest_filled": -5.7, "lowest_empty": -3.67}}, "dipole_e_Å": 0.0}, {"state": "the arriving gas", "is": "a molecule of TiCl₄", "lengths_Å": {"Ti61–Cl63": 2.17}, "bonded_neighbours_Å": {"Ti61": "Cl65 2.17, Cl63 2.17, Cl64 2.17, Cl62 2.17", "Cl63": "Ti61 2.17"}, "bader_charges_e": {"Ti61": 2.03, "Cl63": -0.51}, "homo_lumo_gap_eV": {"r²SCAN+rVV10": 4.07, "HSE06-D3(BJ)": 5.11}}, {"state": "the path's start", "is": "a minimum", "energy_eV": -0.94, "lengths_Å": {"Ti61–As60": 2.63, "Cl63–Ga50": 3.37, "Ti61–Cl63": 2.24, "As60–Ga50": 2.45}, "bonded_neighbours_Å": {"Ga50": "As56 2.40, As44 2.40, As60 2.45", "As60": "Ga54 2.45, Ga50 2.45, Ga37 2.50, Ti61 2.63", "Ti61": "Cl62 2.20, Cl63 2.24, Cl64 2.26, Cl65 2.42, As60 2.63", "Cl63": "Ti61 2.24"}, "bader_charges_e": {"Ga50": 0.72, "As60": -0.81, "Ti61": 1.95, "Cl63": -0.55, "sum over the atoms from the gas": -0.34}, "gap_eV": {"r²SCAN+rVV10": 1.01, "HSE06-D3(BJ)": 1.6}, "dipole_e_Å": -0.3, "other_bonds_since_the_reactants": "Ga49–Cl64 and Ga53–Cl65 formed"}, {"state": "the saddle", "is": "a saddle", "energy_eV": -0.76, "lengths_Å": {"Ti61–As60": 2.49, "Cl63–Ga50": 2.27, "Ti61–Cl63": 2.99, "As60–Ga50": 2.48}, "angles_deg": {"Cl63–Ti61–As60": 73, "Ga50–As60–Ti61": 96, "Ti61–Cl63–Ga50": 88, "As60–Ga50–Cl63": 88}, "imaginary_wavenumber_per_cm": 63, "bonded_neighbours_Å": {"Ga50": "Cl63 2.27, As56 2.43, As44 2.45, As60 2.48", "As60": "Ga37 2.43, Ga54 2.44, Ga50 2.48, Ti61 2.49", "Ti61": "Cl64 2.19, Cl62 2.19, Cl65 2.23, As60 2.49", "Cl63": "Ga50 2.27"}, "bader_charges_e": {"Ga50": 0.93, "As60": -0.86, "Ti61": 1.91, "Cl63": -0.63, "sum over the atoms from the gas": -0.37}, "gap_eV": {"r²SCAN+rVV10": 1.15, "HSE06-D3(BJ)": 1.77}, "dipole_e_Å": -0.31}, {"state": "the path's end", "is": "a minimum", "energy_eV": -1.05, "lengths_Å": {"Ti61–As60": 2.46, "Cl63–Ga50": 2.19, "Ti61–Cl63": 4.52, "As60–Ga50": 2.59}, "bonded_neighbours_Å": {"Ga50": "Cl63 2.19, As56 2.42, As44 2.44, As60 2.59", "As60": "Ti61 2.46, Ga54 2.47, Ga37 2.49, Ga50 2.59", "Ti61": "Cl62 2.16, Cl64 2.21, Cl65 2.22, As60 2.46", "Cl63": "Ga50 2.19"}, "bader_charges_e": {"Ga50": 0.97, "As60": -0.87, "Ti61": 1.86, "Cl63": -0.62, "sum over the atoms from the gas": -0.42}, "gap_eV": {"r²SCAN+rVV10": 0.8, "HSE06-D3(BJ)": 1.35}, "dipole_e_Å": -0.12}]}, "structures": {"about": "Positions in Å of the reacting groups and the atoms that hold them, with the vacuum along +z. The slab is periodic in its plane, so two bonded atoms may be printed a cell apart. The minima and saddles are r²SCAN+rVV10's.", "the path's start": "Ga37 1.97 8.53 12.20; As44 4.01 4.18 12.21; Ga49 3.97 11.63 13.96; Ga50 4.11 5.98 13.81; Ga53 0.07 11.53 13.99; Ga54 -0.17 5.99 13.78; As56 6.02 7.25 14.46; As60 1.97 7.09 14.25; Ti61 2.20 8.45 16.49; Cl62 1.06 8.24 18.36; Cl63 3.65 6.83 17.03; Cl64 3.73 10.08 16.19; Cl65 0.35 9.78 15.70", "the saddle": "Ga37 1.98 8.60 12.11; As44 4.02 4.21 12.28; Ga49 4.00 11.69 13.83; Ga50 4.11 5.79 14.14; Ga53 0.03 11.65 13.87; Ga54 -0.18 5.96 13.75; As56 6.02 7.26 14.48; As60 1.99 7.06 13.99; Ti61 1.89 7.67 16.40; Cl62 0.58 6.39 17.59; Cl63 3.48 5.14 16.22; Cl64 3.76 8.54 17.14; Cl65 0.64 9.49 16.10", "the path's end": "Ga37 2.01 8.54 12.16; As44 4.00 4.24 12.24; Ga49 3.98 11.65 13.88; Ga50 4.21 5.68 14.20; Ga53 0.02 11.64 13.86; Ga54 -0.18 5.98 13.78; As56 6.02 7.26 14.48; As60 2.01 7.05 14.16; Ti61 1.92 8.52 16.12; Cl62 1.87 7.19 17.82; Cl63 3.94 4.47 16.00; Cl64 3.75 9.76 16.05; Cl65 0.13 9.83 16.02"}, "run_times": ["search for the step's paths with the learned potential PET-MAD and D3(BJ) (65 atoms): 1,529 s on 16 vCPUs (AMD EPYC).", "first guesses at the step's saddles with the learned potential PET-MAD and D3(BJ) (65 atoms): 207 s on 16 vCPUs (AMD EPYC).", "searches for saddles and their ends with a learned potential, and not DFT, 3 runs (65 atoms): 2 to 115 s each on one shared H100.", "turning groups about their bonds, with no energies: 2 s on 4 vCPUs (Intel Xeon).", "relaxations with a learned potential, and not DFT, 2 runs (65 atoms): 11 to 49 s each on one shared H100.", "checks of the proposed structures with the learned potential PET-MAD and D3(BJ), 2 runs (65 atoms): 17 to 278 s each on 8 vCPUs (AMD EPYC, Intel Xeon).", "r²SCAN+rVV10 relaxation in our DFT code, with the learned potential PET-MAD choosing the steps, 7 runs (60 to 65 atoms): 74 to 334 s each on 16 vCPUs (AMD EPYC, Intel Xeon).", "r²SCAN+rVV10 single point in our DFT code, with a search for lower electronic states, 10 runs (60 to 65 atoms): 171 to 644 s each on 16 vCPUs (AMD EPYC, AMD EPYC 9755, Intel Xeon, Intel Xeon 6975P-C, Intel Xeon Platinum 8488C).", "r²SCAN+rVV10 relaxation of a molecule in our DFT code, with the learned potential PET-MAD choosing the steps (5 atoms): 15 s on 8 vCPUs (AMD EPYC).", "r²SCAN+rVV10 single point of a molecule in our DFT code, with a search for lower electronic states (5 atoms): 28 s on 8 vCPUs (AMD EPYC).", "r²SCAN+rVV10 search for saddles and their ends in our DFT code, with the learned potential PET-MAD choosing the steps (65 atoms): 2,527 s on 16 vCPUs (Intel Xeon).", "search for the lowest product with the learned potential PET-MAD and D3(BJ) (65 atoms): 195 s on 16 vCPUs (AMD EPYC).", "rev-vdW-DF2 single point of a molecule in our DFT code, with a search for lower electronic states (5 atoms): 15 s on 8 vCPUs (AMD EPYC).", "RPBE single point of a molecule in our DFT code, with a search for lower electronic states (5 atoms): 8 s on 8 vCPUs (AMD EPYC).", "HSE06-D3(BJ) single point of a molecule in our DFT code, with a search for lower electronic states (5 atoms): 17 s on 8 vCPUs (AMD EPYC).", "rev-vdW-DF2 single point in our DFT code, with a search for lower electronic states (60 atoms): 87 s on 16 vCPUs (AMD EPYC).", "RPBE single point in our DFT code, with a search for lower electronic states (60 atoms): 103 s on 16 vCPUs (AMD EPYC).", "HSE06-D3(BJ) single point in our DFT code, with a search for lower electronic states (60 atoms): 18 s on one H200.", "rev-vdW-DF2 single points on 3 structures in our DFT code, with a search for lower electronic states (65 atoms): 553 s on 16 vCPUs (Intel Xeon).", "RPBE single points on 3 structures in our DFT code, with a search for lower electronic states (65 atoms): 473 s on 16 vCPUs (Intel Xeon).", "HSE06-D3(BJ) single points on 3 structures in our DFT code, with a search for lower electronic states (65 atoms): 72 s on one H100.", "r²SCAN+rVV10 force constants by finite differences in our DFT code, 4 runs (60 to 65 atoms): 773 to 3,031 s each on 16 vCPUs (AMD EPYC, Intel Xeon).", "r²SCAN+rVV10 force constants by finite differences in our DFT code (5 atoms): 82 s on 8 vCPUs (AMD EPYC)."]}